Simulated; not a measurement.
{"formula": "Ti4RhPd3", "space_group": "P4/mmm", "property": "magnetic ground state among collinear orders", "method": {"name": "r²SCAN", "program": "dft", "known_error": "On metals with no moment on V to Ni or in an f shell in our tests, it told rightly whether a magnet has a net moment or is an antiferromagnet in 4 of 7, gave moments to 7 of 18 that have no magnetic order, and made weak magnets' moments several times too large. Its competing phases and elements may have used any of our builds. Put on one zero, their energies agreed within 0.13 meV per atom in nine of ten, but about one magnetic run in fifty ended in another state."}, "notes": ["The moments are spins alone, and a site's is that within a sphere whose radius is about 0.4 of its atom's shortest bond.", "A label such as Ti1 counts that element's sites, in the structure's order.", "r²SCAN can give a metal moments that are too large, or that the real one lacks, and can choose the wrong order."], "caution": "Some of these results are doubtful; see the notes after them.", "structure": {"cell": {"a": 2.859, "c": 14.962}, "sites": [["Ti", "2g", 0, 0, 0.1172], ["Ti", "2g", 0, 0, 0.3733], ["Rh", "1c", 0.5, 0.5, 0], ["Pd", "1d", 0.5, 0.5, 0.5], ["Pd", "2h", 0.5, 0.5, 0.2452]], "relaxed_in": "r²SCAN", "starting_structure": "a calculated one from the Alexandria database"}, "values": {"magnetic_order": "antiferromagnetic", "kind_of_order_is_decided_in_this_method": true, "net_moment_μB_per_formula_unit": 0.0, "site_moments_μB": {"Ti1": [0.48, -0.48], "Ti2": [0.66, -0.66]}, "list_of_orders": [{"order": "the ground state's order (spins opposed in all of the Ti1–Ti1 pairs at 3.52 Å, all of the Ti2–Ti2 pairs at 3.81 Å and all of the Ti1–Ti2 pairs at 3.84 Å)", "energy_meV_per_magnetic_atom": -10.4}, {"order": "spins opposed in all of the Ti1–Ti1 pairs at 3.52 Å, all of the Ti2–Ti2 pairs at 3.81 Å and none of the Ti1–Ti2 pairs at 3.84 Å", "energy_meV_per_magnetic_atom": -7.3}, {"order": "spins opposed in none of the Ti1–Ti1 pairs at 3.52 Å, all of the Ti2–Ti2 pairs at 3.81 Å and all of the Ti1–Ti2 pairs at 3.84 Å", "energy_meV_per_magnetic_atom": -7.0}, {"order": "parallel spins", "energy_meV_per_magnetic_atom": 0}]}, "ground_state": {"method": "r²SCAN", "program": "dft", "energy_above_hull_meV_per_atom": 31}, "notes_on_the_results": {"notes": ["By their coarse meshes of k-points, the list's energies can be several meV off.", "Spins are parallel out to 2.86 Å, and opposed in all of the Ti1–Ti1 pairs at 3.51 Å and in all of the Ti2–Ti2 pairs at 3.79 Å. The spins form alternating (001) layers, 3.5 to 3.8 Å apart.", "This is the lowest state found from 27 collinear starts. The list's distances and energies, per Ti, are from rougher runs with fewer k-points, on the structure relaxed from parallel spins. With the two compared states relaxed and with the full k-points, this state lies 10.3 meV per Ti below parallel spins. The list leaves out further states, from −6.8 up."]}}